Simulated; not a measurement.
{"formula": "CaB2S4", "space_group": "P2_1/c", "property": "band gap under pressure", "method": {"name": "r²SCAN, from cells of slightly less and more volume with the shape and atoms relaxed, at 0 K", "program": "dft", "known_error": "In our tests of r²SCAN on nine mostly stiff crystals without moments, the gap's dE/d ln V was on average 1.0 eV from the measured one and its dE/dP 7 meV per GPa, though a soft crystal's error per GPa can be many times that."}, "notes": ["The remaining notes are on the crystal's structure and ground state.", "The gap in r²SCAN is typically 20 to 30% too narrow, by our tests."], "structure": {"cell": {"a": 6.273, "b": 13.935, "c": 6.106, "beta": 109.83}, "sites": [["Ca", "4e", 0.1911, 0.108, 0.2765], ["B", "4e", 0.2726, 0.7257, 0.8395], ["B", "4e", 0.4722, 0.5821, 0.5864], ["S", "4e", 0.0805, 0.7398, 0.0252], ["S", "4e", 0.255, 0.0037, 0.8681], ["S", "4e", 0.3844, 0.5961, 0.856], ["S", "4e", 0.4625, 0.1968, 0.04]], "relaxed_in": "r²SCAN", "starting_structure": "a guess, made by putting other elements into another crystal's structure, and relaxing or resizing it with learned potentials"}, "values": {"gap_slope_with_pressure_meV_per_GPa": -23.5, "gap_slope_with_log_volume_eV": 1.17, "least_direct_gap_slope_with_log_volume_eV": 1.17, "hydrostatic_bulk_modulus_GPa": 49.9}, "ground_state": {"method": "r²SCAN", "program": "dft", "energy_above_hull_meV_per_atom": 14, "band_gap_eV": 3.14, "magnetic_order": "none"}, "notes_on_the_results": {"notes": ["With 2% less and more volume (steps of 0.02 in ln V), and the shape and atoms relaxed, the pressure changes by +1.05 and −0.95 GPa, which is a bulk modulus of 49.9 GPa. Each 1% of volume changes a by 0.30%, b by 0.31% and c by 0.28%, and the angles too.", "The r²SCAN gap changes by −25 meV when squeezed and by +22 meV when stretched, so dE/d ln V is 1.17 eV and dE/dP is −23.5 meV per GPa.", "The gap stays direct, so the least direct gap has nearly the same slope.", "The remaining notes are on the crystal's structure and ground state.", "Another structure of this formula, one built by analogy with a form of CaGa₂S₄, in space group Cccm, lies 13 meV per atom below the crystal."]}, "run_times": {"this_property": ["r²SCAN relaxation in a fixed cell, 9 runs (28 atoms, 80 k-points): from 19 s (3 steps) to 38 s (6 steps) on 16 vCPUs (AMD EPYC), summing to 3.9 min.", "r²SCAN single point with band energies, 3 runs (28 atoms, 20 k-points): from 12 s (bands at 36 k-points) to 15 s (bands at 32 k-points) on 16 vCPUs (AMD EPYC), summing to 42 s.", "Together these used 74 vCPU-minutes."]}}